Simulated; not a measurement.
{"formula": "CaTi2O4", "space_group": "I4_1/a", "property": "electric field gradients and quadrupole couplings", "method": {"name": "r²SCAN+U (U = 1.4 eV on Ti)", "program": "dft", "known_error": "In our tests on 74 crystals, none a known magnet or with a U, 83 quadrupole couplings lay typically 10% from the measured ones, but small ones can be far off, and in four salts with nearly degenerate d orbitals Fe's Mössbauer splittings were mostly 1.6 to 3 times too large."}, "notes": ["The gradients are for atoms at rest. Vzz is the tensor's principal value of largest size. A coupling is the size of eQVzz/h, for the isotope's tabulated quadrupole moment Q (Stone, IAEA, INDC(NDS)-0833, 2021).", "The gradients are those of the magnetic state, whose order, uneven filling of the orbitals or slight distortion can give a site a gradient or an asymmetry that the structure's symmetry forbids. Where it makes a site's atoms differ, the largest is given. An NQR line leaves out the hyperfine field of that order, which would split it.", "The remaining notes are on the crystal's structure and ground state.", "r²SCAN+U can choose the wrong magnetic order, or give one to a crystal that really has none.", "A U can give moments to a compound with one d electron that really has none, as it does the metal SrVO₃, and VO₂, whose ions really pair.", "With a U, an order of the d orbitals can distort a crystal far more than it really does."], "caution": "Some of these results are doubtful; see the notes after them.", "structure": {"origin_choice": 2, "cell": {"a": 6.241, "c": 9.089}, "sites": [["Ca", "4a", 0, 0.25, 0.125], ["Ti", "8d", 0, 0, 0.5], ["O", "16f", 0.0133, 0.0343, 0.7319]], "relaxed_in": "r²SCAN+U (U = 1.4 eV on Ti)", "starting_structure": "a calculated one from the Open Quantum Materials Database"}, "values": {"sites": {"Ca": {"Vzz_1e21_V_per_m2": -0.54, "asymmetry": 0.04, "isotope": "43Ca", "quadrupole_coupling_size_MHz": 0.532, "highest_NQR_line_MHz": 0.114}, "Ti": {"Vzz_1e21_V_per_m2": 3.04, "asymmetry": 0.43, "Vzz_axis": "at 21° to its shortest bond (to O)", "isotope": "49Ti", "quadrupole_coupling_size_MHz": 18.2, "highest_NQR_line_MHz": 3.82}, "O": {"Vzz_1e21_V_per_m2": -2.01, "asymmetry": 0.81, "isotope": "17O", "quadrupole_coupling_size_MHz": 1.24, "highest_NQR_line_MHz": 0.34}}}, "ground_state": {"method": "r²SCAN+U", "program": "dft", "energy_above_hull_meV_per_atom": 72, "magnetic_order": "antiferromagnetic"}, "notes_on_the_results": {"notes": ["Where the asymmetry is near 1, Vzz's sign and axis say little.", "The remaining notes are on the crystal's structure and ground state.", "The crystal's relaxation began in space group Fd-3m with 14 atoms in the primitive cell, and didn't keep that symmetry.", "The crystal lies 72 meV per atom above another structure of this formula, a measured one (COD 1008153) in space group Cmcm.", "The electrons with a U may settle in several states, and this is the lowest that a search found in this cell."]}, "run_times": {"this_property": ["r²SCAN+U single point with electric field gradients (28 atoms, 100 k-points, spin-polarised): 29 s on 16 vCPUs (AMD EPYC)."]}}